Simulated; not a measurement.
{"material": "amorphous Sm₀.₇Si₀.₃O₁.₆₅ on GaN", "family": "amorphous insulators on GaN and silicon carbide", "design": {"channel": "GaN", "host": "Sm", "guest": "Si", "share": 0.3, "nitrogen": 0}, "what": "one cell of amorphous Sm₀.₇Si₀.₃O₁.₆₅", "formula": "Sm26O61Si11", "method": "Quenched from the melt with the learned potential PET-MAD, which also gave the vibrations, and relaxed with its cell in r²SCAN (our DFT code). The gap with vibrations is from one snapshot, so its difference from the gap at rest is noisy. A gap is at Γ. It passes over one filled level for every 20 anions, and up to as many empty ones that are spread over fewer than ten atoms. The optical permittivity is from r²SCAN in VASP.", "check_against_measurements": {"summary": "Barriers for holes were compared with 18 photoemission values from three groups, mostly of simple oxides on GaN. A change of insulator within one group's values was 0.63 eV off, against 1.03 eV for predicting no change, but among the metal oxides alone it was hardly better than predicting no change. Barriers for electrons failed the same check (1.6 eV off, no better than no change), and oxynitrides, the interface's own dipole and the other properties are unchecked.", "properties": {"barrier for holes": {"bar": "missed, with an error in a change of 0.63 eV, where 0.5 was allowed and predicting no change gives 1.03", "least_change_taken_as_resolved": "0.65 eV"}}, "failed": {"barrier for electrons": "an error in a change of 1.63 eV, against a bar of 0.50 and 1.60 for predicting no change"}}, "known_limit": "Against 12 measured cases on GaN and SiC, ten of this method's conduction edges were within about 0.8 eV, as often high as low. MgO's was about 3 eV too low, and that of an oxide of Al and Ti 1.5 eV too high. So a change in the barrier for electrons between insulators was no better than predicting none. Where our DFT code holds a lanthanide's 4f shell in the core, it uses pslibrary's PAW files with an added f projector. That projector was set by agreement with VASP, so a repeat in VASP isn't wholly independent.", "caveats": ["The learned potential treated Sm as Y. DFT has Sm with its 4f shell in the core, so the edges leave out any 4f levels.", "By our own rule, a cell is partly crystallised if its cations' strongest Bragg peak is over half a perfect crystal's. Glassy ones have 0.15 to 0.4 of it, and some lie between.", "The hybrid's gaps of these glasses can miss those of real films by about 2 eV either way. Silica's is 9.9 eV against a measured 8.9 (Afanas'ev and Stesmans, 2000), and MgO's barriers on GaN are 2.3 eV for holes and 0.1 for electrons, against a measured 1.2 and 2.8 (Supardan and colleagues, 2019)."], "quench_ps": 13.8, "partly_crystallised": true, "density_g_cm3": 5.868, "optical_permittivity_zz": 3.406, "gap_ev": {"r2scan": 4.261, "hse06": 5.287, "dielectric_dependent_pbe0": 6.42, "dielectric_dependent_pbe0_with_vibrations": 6.363}, "cations": {"Si": {"anions_around": 4.0, "median_bond_angstrom": 1.631}, "Sm": {"anions_around": 6.577, "median_bond_angstrom": 2.365}}, "largest_force_left_ev_angstrom": 0.019, "structure_from_learned_potential": {"lattice_angstrom": [[11.171, 0.0, 0.0], [0.0, 11.171, 0.0], [0.0, 0.0, 11.171]], "sites_fractional": [["O", 0.4006, 0.083, 0.7322], ["Sm", 0.8661, 0.4466, 0.637], ["O", 0.9352, 0.5381, 0.2035], ["O", 0.8565, 0.0412, 0.5398], ["Sm", 0.7884, 0.4032, 0.2897], ["Sm", 0.6768, 0.6452, 0.4927], ["O", 0.7436, 0.2689, 0.1457], ["Sm", 0.0053, 0.1704, 0.5464], ["O", 0.0421, 0.8068, 0.5242], ["O", 0.68, 0.5408, 0.6692], ["Si", 0.6108, 0.5366, 0.0481], ["O", 0.2682, 0.1535, 0.2095], ["O", 0.2977, 0.7461, 0.7054], ["O", 0.4765, 0.8489, 0.0587], ["O", 0.1419, 0.9301, 0.1482], ["Si", 0.0414, 0.4356, 0.1995], ["Si", 0.7613, 0.0749, 0.4355], ["Sm", 0.3291, 0.9914, 0.0829], ["O", 0.4141, 0.1994, 0.4056], ["Sm", 0.5611, 0.4096, 0.7601], ["O", 0.6923, 0.5315, 0.1683], ["O", 0.425, 0.3272, 0.1891], ["Sm", 0.5638, 0.2364, 0.055], ["Si", 0.1199, 0.434, 0.4634], ["O", 0.0688, 0.853, 0.7733], ["O", 0.7, 0.6084, 0.9581], ["O", 0.3221, 0.5236, 0.926], ["O", 0.2785, 0.3193, 0.792], ["O", 0.7656, 0.9811, 0.3253], ["Sm", 0.6113, 0.272, 0.4994], ["Sm", 0.9813, 0.6569, 0.3973], ["O", 0.8903, 0.2524, 0.9496], ["Si", 0.395, 0.2018, 0.259], ["O", 0.1336, 0.4307, 0.0911], ["O", 0.4625, 0.0842, 0.9676], ["O", 0.365, 0.5237, 0.7012], ["O", 0.3705, 0.575, 0.2978], ["O", 0.7118, 0.3102, 0.661], ["O", 0.5884, 0.8193, 0.3571], ["Sm", 0.1685, 0.9114, 0.3966], ["Sm", 0.3161, 0.4913, 0.1277], ["Si", 0.1325, 0.7826, 0.1448], ["Si", 0.4151, 0.6639, 0.6792], ["O", 0.7166, 0.8249, 0.156], ["O", 0.1184, 0.1064, 0.9742], ["O", 0.6265, 0.0709, 0.4913], ["Sm", 0.3728, 0.7305, 0.9358], ["O", 0.0196, 0.758, 0.0561], ["Sm", 0.4469, 0.7403, 0.228], ["Sm", 0.78, 0.1705, 0.7936], ["O", 0.3452, 0.8946, 0.2883], ["O", 0.1052, 0.7497, 0.2832], ["O", 0.075, 0.0775, 0.3817], ["O", 0.5742, 0.4161, 0.9758], ["O", 0.1321, 0.4988, 0.7833], ["O", 0.8077, 0.8221, 0.9274], ["O", 0.2567, 0.7131, 0.1057], ["Sm", 0.6508, 0.9266, 0.9927], ["Si", 0.5074, 0.0928, 0.8277], ["O", 0.3058, 0.9802, 0.5276], ["O", 0.2816, 0.8985, 0.9135], ["O", 0.9059, 0.072, 0.1093], ["Si", 0.2692, 0.4633, 0.8052], ["O", 0.4666, 0.3368, 0.6058], ["O", 0.1474, 0.1296, 0.6779], ["Sm", 0.999, 0.9413, 0.9441], ["O", 0.2436, 0.3688, 0.4955], ["Si", 0.7216, 0.8458, 0.2987], ["Sm", 0.4632, 0.9887, 0.4121], ["O", 0.4932, 0.1026, 0.2123], ["O", 0.8096, 0.7437, 0.3495], ["O", 0.7842, 0.2157, 0.4021], ["O", 0.4861, 0.6072, 0.0766], ["O", 0.1203, 0.4729, 0.3209], ["Sm", 0.8363, 0.6827, 0.0846], ["O", 0.5099, 0.6927, 0.7856], ["Sm", 0.9029, 0.8856, 0.6514], ["O", 0.7383, 0.7886, 0.6106], ["Sm", 0.2433, 0.9478, 0.7296], ["O", 0.8352, 0.5259, 0.4548], ["O", 0.5709, 0.2256, 0.8338], ["O", 0.9075, 0.63, 0.7195], ["O", 0.0045, 0.355, 0.4933], ["O", 0.1038, 0.5626, 0.5284], ["Sm", 0.7258, 0.696, 0.7816], ["Sm", 0.3157, 0.2121, 0.6072], ["Sm", 0.0732, 0.1328, 0.1901], ["Sm", 0.0948, 0.6705, 0.6961], ["O", 0.9408, 0.2732, 0.7122], ["Si", 0.8258, 0.1821, 0.0601], ["O", 0.6019, 0.445, 0.4087], ["O", 0.6132, 0.9957, 0.8072], ["O", 0.4692, 0.6558, 0.5452], ["O", 0.7135, 0.112, 0.9932], ["Sm", 0.4124, 0.4814, 0.4585], ["O", 0.9753, 0.3094, 0.224], ["Sm", 0.0827, 0.2449, 0.8467], ["O", 0.9029, 0.0251, 0.7934]]}, "structure_after_r2scan": {"lattice_angstrom": [[11.29, 0.117, 0.256], [0.117, 11.639, -0.196], [0.256, -0.196, 11.196]], "sites_fractional": [["O", 0.4079, 0.1018, 0.7273], ["Sm", 0.8839, 0.4484, 0.6339], ["O", 0.9527, 0.5394, 0.1882], ["O", 0.8437, 0.0416, 0.5902], ["Sm", 0.7923, 0.4234, 0.2636], ["Sm", 0.6724, 0.6343, 0.4838], ["O", 0.7401, 0.2625, 0.161], ["Sm", 0.0038, 0.1651, 0.5577], ["O", 0.0435, 0.7925, 0.5251], ["O", 0.6935, 0.5267, 0.6448], ["Si", 0.6078, 0.5327, 0.0267], ["O", 0.2553, 0.1554, 0.2361], ["O", 0.3174, 0.7612, 0.7033], ["O", 0.4843, 0.8707, 0.037], ["O", 0.1406, 0.9285, 0.1585], ["Si", 0.0541, 0.4359, 0.1916], ["Si", 0.7736, 0.0596, 0.4652], ["Sm", 0.3271, 0.0031, 0.0884], ["O", 0.4067, 0.1911, 0.4246], ["Sm", 0.5691, 0.415, 0.7592], ["O", 0.7007, 0.5493, 0.1338], ["O", 0.4015, 0.3337, 0.2363], ["Sm", 0.5525, 0.2386, 0.0747], ["Si", 0.1193, 0.4262, 0.4573], ["O", 0.0737, 0.8626, 0.7646], ["O", 0.6835, 0.5175, 0.9009], ["O", 0.3048, 0.5537, 0.9106], ["O", 0.2825, 0.3448, 0.7995], ["O", 0.7983, 0.9491, 0.373], ["Sm", 0.6312, 0.2737, 0.4913], ["Sm", 0.9859, 0.6499, 0.3954], ["O", 0.8871, 0.243, 0.9599], ["Si", 0.3779, 0.2041, 0.2829], ["O", 0.1509, 0.422, 0.0839], ["O", 0.4406, 0.1124, 0.9653], ["O", 0.3024, 0.5441, 0.68], ["O", 0.3978, 0.5906, 0.2689], ["O", 0.7198, 0.3058, 0.6584], ["O", 0.5956, 0.8238, 0.366], ["Sm", 0.1699, 0.9008, 0.3914], ["Sm", 0.3335, 0.502, 0.1058], ["Si", 0.1397, 0.7863, 0.1391], ["Si", 0.4009, 0.6489, 0.6629], ["O", 0.7204, 0.8503, 0.167], ["O", 0.1206, 0.1206, 0.9944], ["O", 0.6316, 0.073, 0.4921], ["Sm", 0.3756, 0.7476, 0.9174], ["O", 0.0315, 0.7677, 0.0486], ["Sm", 0.4734, 0.7564, 0.2071], ["Sm", 0.7789, 0.1626, 0.7946], ["O", 0.3564, 0.9012, 0.279], ["O", 0.1073, 0.7424, 0.2718], ["O", 0.0679, 0.0608, 0.3942], ["O", 0.5195, 0.4228, 0.0313], ["O", 0.1053, 0.4924, 0.7981], ["O", 0.7797, 0.7702, 0.9374], ["O", 0.2679, 0.7261, 0.0962], ["Sm", 0.6729, 0.9306, 0.9811], ["Si", 0.5034, 0.111, 0.8308], ["O", 0.3019, 0.9609, 0.5264], ["O", 0.2611, 0.9104, 0.9188], ["O", 0.896, 0.0708, 0.1147], ["Si", 0.2472, 0.4804, 0.8037], ["O", 0.4759, 0.3597, 0.5947], ["O", 0.152, 0.1418, 0.6942], ["Sm", 0.0301, 0.9515, 0.9531], ["O", 0.2466, 0.3728, 0.4822], ["Si", 0.7302, 0.8435, 0.3104], ["Sm", 0.4639, 0.9905, 0.4188], ["O", 0.4798, 0.1158, 0.2178], ["O", 0.8072, 0.7246, 0.3239], ["O", 0.8197, 0.1826, 0.4218], ["O", 0.511, 0.6387, 0.0346], ["O", 0.1211, 0.4729, 0.3183], ["Sm", 0.8477, 0.6929, 0.0985], ["O", 0.4996, 0.6411, 0.7638], ["Sm", 0.8939, 0.8688, 0.6696], ["O", 0.7305, 0.7726, 0.6091], ["Sm", 0.2491, 0.9626, 0.7243], ["O", 0.8428, 0.5175, 0.4416], ["O", 0.573, 0.235, 0.8399], ["O", 0.9095, 0.6417, 0.7142], ["O", 0.0146, 0.3394, 0.4863], ["O", 0.083, 0.5433, 0.5348], ["Sm", 0.7126, 0.6732, 0.7783], ["Sm", 0.3187, 0.2409, 0.6199], ["Sm", 0.0571, 0.1355, 0.211], ["Sm", 0.1032, 0.6718, 0.6948], ["O", 0.9428, 0.274, 0.7273], ["Si", 0.8185, 0.1764, 0.0667], ["O", 0.6168, 0.4341, 0.3803], ["O", 0.6055, 0.0116, 0.8104], ["O", 0.4602, 0.6329, 0.5295], ["O", 0.7052, 0.1203, 0.9998], ["Sm", 0.4182, 0.4664, 0.4126], ["O", 0.9801, 0.321, 0.2167], ["Sm", 0.0812, 0.2664, 0.8698], ["O", 0.8671, 0.9886, 0.8401]]}, "run_times": ["r²SCAN and HSE06 on the channel's crystal in our DFT code (4 atoms): 11 s on 16 vCPUs (Intel Xeon).", "melt, quench and vibrations of the glass with PET-MAD, 6 runs (98 atoms): 965 to 2,039 s each on 4 vCPUs (AMD EPYC, Intel Xeon).", "r²SCAN relaxation of the glass in our DFT code, 6 runs (98 atoms): 148 to 1,023 s each on 16 vCPUs (Intel Xeon).", "levels of the glass in our DFT code, once with HSE06 and twice with dielectric-dependent PBE0, 6 runs (98 atoms): 251 to 638 s each on 16 vCPUs (Intel Xeon).", "melt and quench of the insulator on the channel with PET-MAD, 10 runs (283 atoms): 1,147 to 3,467 s each on 16 vCPUs (AMD EPYC).", "r²SCAN relaxation of the stack in our DFT code, 10 runs (373 atoms): 385 to 1,475 s each on 16 vCPUs (AMD EPYC, Intel Xeon)."]}